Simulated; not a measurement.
{"formula": "ZrNi", "space_group": "Cmcm", "property": "the elastic constants, and the bulk, shear and Young's moduli, in a hybrid", "method": {"name": "small strains in a hybrid, starting from the crystal as relaxed in HSEsol", "program": "dft", "run_in": "HSEsol", "as_run": ["The DFT code strained the relaxed crystal in HSEsol. Its stresses are corrected for a coarse k-mesh by runs of r²SCAN. r²SCAN has next to no gap there, so that correction is rough."], "in_general": "The crystal is strained slightly along each independent direction, in the hybrid that relaxed it and its own magnetic order. Each cell's atoms are relaxed on a coarse k-mesh, and r²SCAN's change of stress on a fine one corrects for that, except in a magnetic or correlated insulator, or where a strain nearly closes r²SCAN's gap. The moduli are Hill's means at 0 K. The DFT code relaxes the crystal and each strained cell's atoms, and gives the stresses. Our own scripts combine them and fit the constants.", "caveats": ["Those differ slightly, which adds to the error of any difference between the runs, and can by itself fail a check."]}, "caution": "Some of these results are doubtful; see the notes after them.", "structure": {"cell": {"a": 3.198, "b": 9.975, "c": 4.018}, "sites": [["Zr", "4c", 0, 0.1372, 0.25], ["Ni", "4c", 0, 0.4169, 0.25]], "relaxed_in": "HSEsol", "starting_structure": "a measured one from the Crystallography Open Database"}, "values": {"bulk_modulus_in_GPa": 157, "shear_modulus_in_GPa": 39, "Young's_modulus_in_GPa": 107}, "notes_on_the_results": {"notes": ["The DFT code strained the relaxed crystal in HSEsol. Its stresses are corrected for a coarse k-mesh by runs of r²SCAN. r²SCAN has next to no gap there, so that correction is rough.", "Elastic constants in GPa (atoms relaxed under strains of about 2%, x along a and y in the plane of a and b): C₁₁ = 218, C₁₂ = 104, C₁₃ = 138, C₂₂ = 222, C₂₃ = 134, C₃₃ = 229, C₄₄ = 105, C₅₅ = 71.8, C₆₆ = 5.9.", "A polycrystal, by Hill's mean: bulk modulus 157 GPa, shear modulus 38.7 GPa, Young's modulus 107 GPa, Poisson's ratio 0.39. The crystal is so anisotropic that the mean is only a rough guide, since Reuss's and Voigt's bounds put the shear modulus between 21.3 and 56.1 GPa.", "With 576 k-points on the coarse mesh in place of 384, the bulk and shear moduli are 157 and 40.2 GPa, and single strains' stiffnesses move by up to 19%.", "Held at the hybrid's lattice and not its own, and with its atoms relaxed, r²SCAN gives a bulk modulus of 167 GPa and a shear modulus of 40.9 GPa."], "on_the_method": {"caveats": ["With 576 k-points on the coarse mesh in place of 384, the bulk and shear moduli are 157 and 40.2 GPa, and single strains' stiffnesses move by up to 19%."]}}, "run_times": {"this_calculation": ["r²SCAN relaxation in a fixed cell for the elastic constants, 7 runs (4 atoms, 9,522 k-points): from 52 s (4 steps) to 4.4 min (5 steps) on 16 vCPUs, summing to 19 min.", "HSEsol relaxation in a fixed cell for the elastic constants, 6 runs (4 atoms, 384 k-points): from 2.3 min (4 steps) to 6.8 min (5 steps) on 16 vCPUs, summing to 26 min.", "r²SCAN single point for the elastic constants, 12 runs (4 atoms): from 5 s (384 k-points) to 10 s (576 k-points) on 4 vCPUs, summing to 89 s.", "r²SCAN single point for the elastic constants, 6 runs (4 atoms, 9,522 k-points): 20 to 47 s each on 16 vCPUs, summing to 3.0 min.", "HSEsol single point for the elastic constants, 6 runs (4 atoms, 576 k-points): 87 s to 3.8 min each on 16 vCPUs, summing to 13 min.", "Together these used 16 vCPU-hours."]}}